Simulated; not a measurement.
{"material": "amorphous Zn₆₂In₁₇Ge₁₅Ga₆ oxide", "nominal_atomic_percent": {"Ga": 2.65, "Ge": 6.62, "In": 7.51, "O": 55.85, "Zn": 27.37}, "how_its_cells_were_made": "The learned potential PET-MAD-S 1.6 cooled 6 melts of about 99 atoms (starting temperature 2400 to 3000 K) at 53 to 67 K/ps, with its pressure corrected to DFT's, to 45% of their starting temperature, and then to 300 K in a few ps. VASP, in r²SCAN+rVV10 without spin, then relaxed each glass's atoms and volume at 0 K. Springs kept the hot anions from pairing. So fast a quench leaves more disorder than a real glass has, and the composition may really crystallise or unmix.", "cell": "Number 6 of 6. One cell's values scatter about the glass's.", "atoms_in_the_cell": {"Ga": 3, "Ge": 7, "In": 7, "O": 56, "Zn": 27}, "structure": {"method": "A learned potential's quench, last relaxed in r²SCAN+rVV10 by our DFT code.", "cubic_cell_side_angstrom": 10.732, "positions_angstrom": {"Ga": [[8.23, 4.15, 8.49], [4.86, 4.17, 3.6], [9.96, 6.96, 0.97]], "Ge": [[10.07, 5.72, 3.42], [2.07, 7.41, 10.36], [8.48, 0.58, 0.68], [3.17, 10.2, 9.8], [8.82, 3.61, 0.95], [7.65, 9.37, 9.0], [3.56, 7.06, 7.2]], "In": [[9.98, 4.61, 6.24], [6.28, 0.75, 3.57], [1.91, 9.88, 6.59], [6.9, 6.42, 1.8], [3.7, 1.95, 1.48], [5.02, 8.04, 4.37], [10.26, 7.14, 8.16]], "O": [[5.66, 5.83, 3.49], [8.64, 5.84, 7.62], [2.95, 0.71, 5.49], [9.0, 2.87, 7.31], [2.67, 8.06, 1.14], [6.48, 4.21, 8.79], [3.62, 0.2, 8.25], [6.68, 7.62, 5.65], [6.67, 7.94, 8.83], [0.07, 7.3, 2.59], [4.58, 2.78, 10.48], [10.46, 6.33, 5.1], [0.39, 5.18, 8.08], [3.32, 7.04, 3.57], [3.71, 8.63, 6.42], [9.32, 8.84, 9.02], [9.88, 5.15, 1.58], [5.3, 6.14, 0.45], [5.65, 10.06, 4.98], [0.05, 1.29, 4.68], [8.39, 6.5, 3.41], [1.48, 3.26, 0.09], [3.26, 7.1, 8.98], [3.75, 4.09, 5.07], [0.44, 8.43, 6.9], [4.92, 0.42, 2.1], [2.57, 0.66, 0.17], [7.31, 10.25, 10.51], [1.04, 4.78, 3.39], [2.3, 6.19, 6.4], [7.29, 4.41, 1.32], [9.9, 2.51, 1.83], [4.6, 9.31, 10.29], [7.48, 10.37, 7.54], [8.13, 0.07, 2.36], [10.14, 0.25, 0.16], [3.53, 3.67, 8.12], [7.88, 2.15, 0.24], [8.36, 7.78, 0.99], [4.99, 6.09, 7.25], [6.17, 8.43, 2.55], [7.79, 1.3, 4.99], [1.76, 9.11, 9.54], [6.05, 2.81, 3.46], [0.68, 0.44, 7.72], [8.91, 9.26, 4.54], [3.72, 4.07, 2.13], [9.39, 4.08, 4.23], [6.94, 4.42, 5.91], [0.31, 6.98, 10.2], [1.02, 3.35, 6.1], [1.37, 9.34, 4.37], [1.86, 1.79, 2.57], [9.26, 4.2, 10.03], [5.55, 1.91, 7.07], [2.45, 5.67, 0.22]], "Zn": [[3.82, 6.32, 1.74], [4.69, 0.25, 6.42], [7.63, 3.23, 4.54], [1.7, 0.41, 3.87], [8.22, 8.64, 2.82], [7.42, 9.41, 5.82], [2.42, 5.57, 4.58], [9.27, 0.37, 4.07], [0.41, 4.44, 9.82], [10.68, 1.76, 6.63], [10.52, 8.29, 5.08], [7.2, 5.93, 4.8], [3.19, 4.14, 9.98], [1.75, 4.39, 1.67], [2.05, 4.5, 7.34], [4.47, 1.98, 8.7], [6.84, 6.62, 7.37], [5.98, 4.11, 10.65], [2.76, 2.57, 5.55], [5.31, 4.07, 7.03], [7.45, 1.6, 6.94], [0.0, 10.18, 9.18], [5.1, 7.44, 9.8], [5.59, 9.64, 1.14], [0.19, 2.88, 3.53], [1.82, 8.17, 2.9], [0.78, 1.53, 0.81]]}}, "density": {"method": "The volume that VASP's r²SCAN+rVV10 gave after the learned potential's quench.", "known_error": "It was 4% from the measured density (root mean square) in 45 oxide glasses and dense films.", "g_per_cm3": 5.62}, "thermal_conductivity": {"method": "Calculated by the harmonic theory of Allen and Feldman, in r²SCAN+rVV10 without spin, by our plane-wave PAW DFT code. That relaxed the cell's atoms again at its volume, to 0.003 eV/Å, and found its force constants by perturbation theory, at 500 eV and Γ. They were interpolated to 4×4×4 wavevectors, with the long-ranged forces of the Born charges. A mode's diffusivity sums its couplings to the others by the heat flux, and we gave that sum's delta function a Gaussian's standard deviation of 0.97 meV, which is four spacings of the lower half of the modes. The modes have Bose–Einstein statistics, and the structure is frozen at every temperature. Anharmonicity, the long free paths of sound waves, any electrons' heat and a film's interfaces are left out.", "known_error": "It usually reads low, and it failed its check on films. For about 55 bulk oxide glasses at room temperature, it gave a median 0.8 of the measured value, and 0.65 to 1.1 for eight in ten. About a quarter of those were measured as diffusivities, which we multiplied by our own heat capacities. For 19 oxide and nitride films the median was 0.8 too, but that range was 0.5 to 1.6, and it predicted the changes between one laboratory's films no better than assuming none. In–Zn and In–Ga–Zn oxides read 0.45 to 0.75, and no oxide of Hf or Zr could be checked. Other temperatures are nearly unchecked, and the cold values can be much lower still, as Si₃N₄'s was at 100 K.", "at_300_k_w_per_m_k": 0.746, "along_x_y_and_z_at_300_k_w_per_m_k": [0.734, 0.781, 0.725], "by_temperature_w_per_m_k": {"100 K": 0.445, "150 K": 0.571, "200 K": 0.653, "250 K": 0.709, "300 K": 0.746, "400 K": 0.792, "500 K": 0.817, "600 K": 0.831}}, "dielectric_response": {"method": "Perturbation theory in r²SCAN+rVV10 by our DFT code, on a shifted 2×2×2 mesh, with the ions' part from the harmonic modes at Γ. One soft mode can dominate that part in a cell.", "known_error": "These weren't themselves checked against measurements. In 356 oxide cells both constants were a median 2% above those of a method in VASP, whose static constant erred by about 25% against measured oxides. That one was 1.6 to 1.8 times too high for five of nine films with much La or Zr, and only 0.4 to 0.6 of the four highest measured constants, those of Nb₂O₅, SrTa₂O₆, LaLuO₃ and a bismuth borate.", "electronic_dielectric_constant": 4.01, "static_dielectric_constant": 12.6, "mean_born_charges_e": {"Ga": 2.81, "Ge": 3.56, "In": 3.23, "O": -2.02, "Zn": 2.12}}, "run_times": ["r²SCAN+rVV10 relaxation, perturbation theory with a field and Allen–Feldman sums in our DFT code (100 atoms): 636 s on 16 vCPUs (AMD EPYC)."]}